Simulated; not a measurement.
{"formula": "Ag2SeO3", "space_group": "P2_1/c", "property": "band gap under pressure", "method": {"name": "r²SCAN, from cells of slightly less and more volume with the shape and atoms relaxed, at 0 K", "program": "dft", "known_error": "In our tests of r²SCAN on nine mostly stiff crystals without moments, the gap's dE/d ln V was on average 1.0 eV from the measured one and its dE/dP 7 meV per GPa, though a soft crystal's error per GPa can be many times that."}, "notes": ["The remaining notes are on the crystal's structure and ground state.", "r²SCAN puts Cu's and Ag's filled d levels too high, so such a compound's gap is typically 0.8 to 1.5 eV too narrow, and can close."], "caution": "Some of these results are doubtful; see the notes after them.", "structure": {"cell": {"a": 4.821, "b": 10.358, "c": 6.986, "beta": 89.7}, "sites": [["Ag", "4e", 0.2293, 0.0848, 0.1271], ["Ag", "4e", 0.2217, 0.7492, 0.0965], ["Se", "4e", 0.2515, 0.0924, 0.6578], ["O", "4e", 0.1034, 0.6064, 0.8557], ["O", "4e", 0.2739, 0.5347, 0.313], ["O", "4e", 0.3124, 0.2186, 0.812]], "relaxed_in": "r²SCAN", "starting_structure": "a calculated one from the Materials Project"}, "values": {"gap_slope_with_pressure_meV_per_GPa": 1.8, "gap_slope_with_log_volume_eV": -0.08, "least_direct_gap_slope_with_log_volume_eV": -0.44, "hydrostatic_bulk_modulus_GPa": 44.6}, "ground_state": {"method": "r²SCAN", "program": "dft", "energy_above_hull_meV_per_atom": 0, "band_gap_eV": 2.21, "magnetic_order": "none"}, "notes_on_the_results": {"notes": ["With 2% less and more volume (steps of 0.02 in ln V), and the shape and atoms relaxed, the pressure changes by +1.00 and −0.78 GPa, which is a bulk modulus of 44.6 GPa. Each 1% of volume changes a by 0.26%, b by 0.09% and c by 0.65%, and the angles too.", "The r²SCAN gap changes by 0 meV when squeezed and by −3 meV when stretched, so dE/d ln V is −0.08 eV and dE/dP is 1.8 meV per GPa. The two sides differ, so that slope is rough.", "The least direct gap changes by +10 meV when squeezed and by −8 meV when stretched, so its dE/d ln V is −0.44 eV and its dE/dP is 9.8 meV per GPa.", "A slope of under 1 eV in the volume is within the method's error, so even its sign is unsure."]}, "run_times": {"this_property": ["r²SCAN relaxation in a fixed cell, 9 runs (24 atoms, 120 k-points): from 19 s (2 steps) to 70 s (6 steps) on 16 vCPUs (AMD EPYC), summing to 6.5 min.", "r²SCAN single point with band energies, 3 runs (24 atoms, 36 k-points): from 10 s (bands at 35 k-points) to 13 s (bands at 36 k-points) on 16 vCPUs (AMD EPYC), summing to 34 s.", "Together these used 1.9 vCPU-hours."]}}